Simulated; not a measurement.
{"material": "amorphous SiO₂/largely crystalline HfO₂ with an oxide layer of 75% Sc and 25% Ba", "family": "dipole layers between amorphous silica and largely crystalline hafnia", "design": {"dopant": "Ba", "codopant": "Sc", "share": 75}, "added_cations_1e14_per_cm2": {"Ba": 1.81, "Sc": 5.44}, "method": "Learned potentials made this structure. NEP89 quenched the two films, and PET-MAD relaxed them, and then, with every mass set to 25 u, melted the middle of the stack at 5000 K, held it at 3200 K for 4.5 ps, cooled it to 1400 K in 9 ps and then to 100 K, and relaxed it. r²SCAN at 500 eV (PAW, Γ point, dipole correction) then relaxed it for up to 12 steps, towards 0.12 eV/Å. Atoms tagged 0 stayed where the potentials put them, and those tagged 2 moved as one body. The undoped stacks' and crystalline oxides' values were calculated beforehand in the DFT code, with the same PAW files. A threshold shift is the vacuum step of a blank, which is the same stack with a layer of HfO₂, less this stack's.", "check_against_measurements": "This method missed its check: for six elements, differences between mean shifts were 0.32 V off, where 0.25 was allowed and predicting no change gives 0.44. That supports a large change's direction, and not its size. The other quantities are unchecked. No measured shift was compared for Ba. Measured with Sc alone, in other stacks: −0.05 V for a whole film of its oxide, with fixed charge taken out (Adachi et al., ECS Transactions 11(4), 157, 2007).", "limits": "There is no silicon channel, gate metal or fixed charge, and the layer was put at the interface by hand. The potentials have no explicit long-range electrostatics. PET-MAD's energies favour large dipoles more than r²SCAN's do, so it probably exaggerates differences between layers. The slab's free faces can set its gap. The melt's height is fixed by an assumed volume for each oxide, which the added thickness mostly repeats.", "note": "This is one small glass. Its step scatters from glass to glass by 0.6 to 1.2 V, depending on the layer, so only the mean of many is a prediction. A state's shares are as the DFT code divides it among the atoms, and another division would give other shares.", "zero_of_the_shifts": "The blank only adds HfO₂ to HfO₂, which should shift nothing, yet its vacuum step lies 0.26 ± 0.05 V from that of the stack with no layer, for an unknown cause. So the zero of these shifts is unsure by about that much, and those from the blank were mostly more negative than the measured ones.", "threshold_shift_of_all_cells_V": {"mean": -0.555, "standard_error": 0.081, "cells": 128, "mean_from_the_stack_with_no_layer": -0.291}, "r2SCAN": {"vacuum_step_hafnia_less_silica_eV": -1.313, "slab_gap_eV": 4.145, "highest_filled_state_shares": {"Si": 0.01, "O": 0.94, "Hf": 0.03, "Sc": 0.02, "Ba": 0.0}, "lowest_empty_state_shares": {"Si": 0.0, "O": 0.41, "Hf": 0.55, "Sc": 0.04, "Ba": 0.0}, "threshold_shift_V": 0.461, "largest_force_left_eV_per_angstrom": 0.103, "dopants": {"Ba": {"effective_coordination_number": 5.74, "oxygen_bond_angstrom": 2.708, "share_of_its_oxygens_on_Si": 0.83, "share_of_its_oxygens_on_Hf": 0.25}, "Sc": {"effective_coordination_number": 5.14, "oxygen_bond_angstrom": 2.094, "share_of_its_oxygens_on_Si": 0.41, "share_of_its_oxygens_on_Hf": 0.63}}, "Si_O_Si_bridges": 41, "oxygens_on_one_Si": 14, "O_O_bonds": 0}, "structure_from_the_learned_potentials": {"cell_angstrom": [10.5, 10.5, 29.0], "elements": "Si O Si O O O O O O Si O O O O Si Si O Si O Si O O O O Si O Si Si O O Si O O Si Si Si O O O Si O Si O O O Si Si Si Si O O O O O O O O O O O Si Si O O Si O O Si O O O O O O O Hf Hf O O Hf O O O Hf O O Hf O Hf O O Hf O Hf O O Hf Hf O O Hf O O Hf O O O O Hf Hf Hf O O O O O Hf O Hf O O O O O O O O Hf Hf O O O Hf Hf Hf O O O O O O Hf Hf O O O O O Sc Sc O O Sc Ba Ba O O O Sc Sc O O Sc", "tags": "0001010000110101000111100111100111110110010100100001100100011101111000111121211111212121212121111122121121212222111221222221121112212212122212221111111111111111111", "positions_angstrom": [[9.522, 5.212, 6.498], [1.116, 10.161, 7.708], [8.882, 2.516, 6.491], [0.926, 0.21, 12.459], [2.77, 6.05, 5.665], [5.152, 1.961, 15.885], [8.828, 3.955, 5.714], [6.67, 3.954, 9.064], [2.35, 8.626, 5.783], [1.227, 9.735, 6.118], [8.955, 6.902, 17.588], [8.395, 5.94, 12.346], [7.623, 1.512, 6.224], [4.312, 8.445, 9.956], [9.323, 7.994, 6.437], [3.423, 4.505, 9.239], [2.025, 3.406, 5.403], [4.542, 7.228, 8.948], [2.175, 1.933, 7.453], [1.352, 1.656, 13.25], [6.928, 0.462, 12.943], [0.127, 1.071, 9.372], [1.575, 2.714, 12.019], [5.944, 7.46, 8.13], [6.15, 8.318, 6.75], [3.069, 9.578, 11.846], [8.787, 7.769, 16.186], [10.265, 8.107, 9.549], [2.933, 0.405, 9.552], [8.635, 5.38, 7.865], [1.447, 2.0, 5.996], [8.134, 0.929, 10.634], [6.13, 2.377, 11.04], [6.686, 0.895, 11.438], [9.471, 5.537, 11.258], [1.754, 4.302, 11.817], [1.71, 0.561, 5.275], [4.213, 3.131, 9.488], [5.356, 0.024, 10.893], [3.375, 7.465, 6.233], [9.518, 6.581, 5.655], [5.978, 3.337, 16.084], [7.717, 8.217, 6.33], [4.393, 5.769, 9.583], [3.365, 7.484, 7.859], [2.111, 4.739, 6.379], [1.442, 9.226, 11.831], [8.258, 4.146, 8.84], [6.875, 0.624, 7.39], [3.033, 4.495, 7.674], [9.944, 7.774, 7.943], [7.242, 3.838, 15.242], [10.123, 7.858, 15.264], [5.924, 9.937, 6.842], [8.842, 2.826, 8.089], [9.916, 6.735, 10.276], [4.935, 7.755, 5.778], [0.576, 4.932, 6.877], [10.242, 9.147, 5.749], [9.294, 9.289, 10.059], [9.114, 0.299, 9.503], [5.758, 2.704, 9.496], [5.98, 1.523, 8.382], [1.167, 8.71, 10.26], [3.913, 9.915, 10.472], [8.994, 4.324, 10.272], [8.429, 9.331, 16.606], [1.67, 0.915, 8.606], [10.326, 1.927, 6.119], [8.086, 10.448, 8.235], [2.18, 4.557, 10.267], [0.824, 8.135, 12.812], [3.345, 6.395, 17.966], [8.139, 8.708, 19.532], [1.36, 4.64, 23.72], [1.247, 0.368, 17.831], [8.365, 6.085, 22.19], [8.305, 1.066, 20.11], [8.26, 3.541, 19.6], [10.133, 7.549, 19.261], [0.934, 7.008, 17.677], [1.351, 1.226, 19.947], [6.608, 2.25, 21.714], [10.128, 2.611, 19.591], [1.353, 2.197, 23.657], [5.548, 5.968, 13.772], [3.108, 3.492, 23.296], [1.382, 6.589, 20.059], [6.61, 3.499, 23.3], [3.2, 3.788, 17.995], [4.863, 9.891, 23.717], [3.114, 2.502, 19.609], [10.106, 7.492, 21.699], [3.212, 7.568, 19.608], [10.03, 4.27, 17.678], [1.447, 9.825, 16.216], [8.496, 10.315, 18.402], [4.66, 10.25, 18.136], [6.613, 10.219, 21.903], [8.365, 9.897, 23.714], [6.53, 2.232, 19.567], [3.113, 4.963, 21.905], [4.325, 9.268, 16.491], [6.62, 7.44, 19.637], [10.109, 10.218, 21.893], [4.944, 3.538, 19.807], [3.107, 2.242, 21.709], [2.685, 9.229, 18.623], [4.863, 0.834, 22.194], [10.112, 8.746, 23.283], [1.36, 0.831, 22.182], [10.101, 2.246, 21.703], [9.814, 1.332, 18.051], [3.243, 1.226, 17.935], [8.454, 6.163, 19.951], [8.361, 2.204, 23.666], [4.863, 6.082, 22.193], [6.512, 3.528, 17.694], [3.114, 8.745, 23.287], [6.623, 7.498, 21.708], [3.116, 7.491, 21.704], [3.114, 10.215, 21.896], [4.857, 4.643, 23.725], [1.221, 2.12, 16.725], [4.831, 6.277, 20.114], [1.362, 7.449, 23.652], [4.78, 1.036, 20.048], [1.547, 5.073, 17.882], [8.167, 5.0, 18.206], [8.372, 7.454, 23.665], [6.612, 4.97, 21.911], [5.1, 8.711, 19.374], [8.36, 0.838, 22.188], [1.362, 6.077, 22.186], [3.852, 5.563, 14.471], [4.855, 2.2, 23.67], [1.296, 3.782, 19.581], [4.868, 7.45, 23.663], [8.362, 4.648, 23.721], [10.111, 4.964, 21.9], [6.479, 6.15, 18.099], [6.618, 8.747, 23.293], [10.108, 3.494, 23.292], [1.363, 9.891, 23.707], [10.425, 9.425, 18.749], [2.676, 1.671, 14.208], [9.791, 5.134, 14.721], [0.361, 5.124, 12.069], [4.83, 4.976, 18.369], [3.026, 2.628, 16.161], [4.689, 4.419, 15.984], [0.033, 2.049, 14.121], [10.476, 3.509, 15.588], [9.272, 10.129, 13.991], [4.659, 10.379, 14.178], [1.806, 4.506, 15.883], [2.638, 7.077, 14.914], [7.613, 7.151, 15.3], [0.615, 6.576, 14.144], [2.436, 8.215, 16.604], [2.746, 4.896, 12.954], [6.57, 0.638, 18.175], [7.557, 5.583, 14.119]]}, "structure_after_r2SCAN": {"cell_angstrom": [10.5, 10.5, 29.0], "elements": "Si O Si O O O O O O Si O O O O Si Si O Si O Si O O O O Si O Si Si O O Si O O Si Si Si O O O Si O Si O O O Si Si Si Si O O O O O O O O O O O Si Si O O Si O O Si O O O O O O O Hf Hf O O Hf O O O Hf O O Hf O Hf O O Hf O Hf O O Hf Hf O O Hf O O Hf O O O O Hf Hf Hf O O O O O Hf O Hf O O O O O O O O Hf Hf O O O Hf Hf Hf O O O O O O Hf Hf O O O O O Sc Sc O O Sc Ba Ba O O O Sc Sc O O Sc", "tags": "0001010000110101000111100111100111110110010100100001100100011101111000111121211111212121212121111122121121212222111221222221121112212212122212221111111111111111111", "positions_angstrom": [[9.522, 5.212, 6.498], [1.116, 10.161, 7.708], [8.882, 2.516, 6.491], [0.769, 0.064, 12.186], [2.77, 6.05, 5.665], [4.786, 1.769, 15.572], [8.828, 3.955, 5.714], [6.67, 3.954, 9.064], [2.35, 8.626, 5.783], [1.227, 9.735, 6.118], [8.594, 6.659, 17.263], [8.41, 6.04, 12.256], [7.623, 1.512, 6.224], [4.349, 8.451, 9.948], [9.323, 7.994, 6.437], [3.409, 4.503, 9.228], [2.025, 3.406, 5.403], [4.542, 7.228, 8.948], [2.175, 1.933, 7.453], [1.125, 1.511, 12.942], [6.88, 0.432, 12.928], [0.113, 1.058, 9.353], [1.344, 2.553, 11.697], [5.944, 7.46, 8.13], [6.15, 8.318, 6.75], [2.997, 9.478, 11.797], [8.343, 7.51, 15.866], [10.27, 8.064, 9.517], [2.92, 0.4, 9.55], [8.635, 5.38, 7.865], [1.447, 2.0, 5.996], [8.114, 0.866, 10.636], [6.148, 2.37, 11.025], [6.664, 0.878, 11.43], [9.456, 5.521, 11.193], [1.649, 4.128, 11.642], [1.71, 0.561, 5.275], [4.212, 3.142, 9.508], [5.276, 0.052, 10.932], [3.375, 7.465, 6.233], [9.518, 6.581, 5.655], [5.655, 3.113, 15.738], [7.717, 8.217, 6.33], [4.359, 5.776, 9.596], [3.365, 7.484, 7.859], [2.111, 4.739, 6.379], [1.376, 9.085, 11.718], [8.258, 4.146, 8.84], [6.875, 0.624, 7.39], [3.033, 4.495, 7.674], [9.944, 7.774, 7.943], [6.911, 3.552, 14.861], [9.644, 7.61, 14.912], [5.924, 9.937, 6.842], [8.842, 2.826, 8.089], [9.95, 6.664, 10.192], [4.935, 7.755, 5.778], [0.576, 4.932, 6.877], [10.242, 9.147, 5.749], [9.322, 9.253, 10.058], [9.12, 0.268, 9.506], [5.755, 2.707, 9.491], [5.98, 1.523, 8.382], [1.208, 8.598, 10.137], [3.873, 9.892, 10.462], [8.97, 4.275, 10.277], [7.976, 9.072, 16.244], [1.67, 0.915, 8.606], [10.326, 1.927, 6.119], [8.086, 10.448, 8.235], [2.077, 4.526, 10.132], [0.7, 8.012, 12.669], [2.979, 6.179, 17.565], [7.743, 8.461, 19.153], [0.959, 4.374, 23.317], [0.858, 0.113, 17.458], [7.964, 5.819, 21.787], [7.92, 0.812, 19.71], [7.871, 3.292, 19.249], [9.749, 7.315, 18.892], [0.565, 6.795, 17.296], [0.949, 0.961, 19.543], [6.207, 1.983, 21.311], [9.737, 2.364, 19.182], [0.953, 1.93, 23.254], [5.339, 5.816, 13.366], [2.708, 3.226, 22.893], [1.002, 6.293, 19.647], [6.209, 3.233, 22.897], [2.811, 3.571, 17.631], [4.462, 9.624, 23.313], [2.718, 2.256, 19.216], [9.706, 7.226, 21.296], [2.834, 7.323, 19.213], [9.661, 3.998, 17.383], [1.008, 9.553, 15.844], [8.095, 10.064, 18.023], [4.272, 10.017, 17.788], [6.212, 9.953, 21.5], [7.965, 9.631, 23.311], [6.15, 1.987, 19.176], [2.712, 4.697, 21.501], [3.96, 9.036, 16.135], [6.234, 7.189, 19.248], [9.709, 9.952, 21.49], [4.561, 3.274, 19.408], [2.707, 1.976, 21.306], [2.297, 8.999, 18.246], [4.462, 0.568, 21.791], [9.712, 8.48, 22.879], [0.96, 0.564, 21.779], [9.701, 1.98, 21.3], [9.409, 1.077, 17.634], [2.86, 0.99, 17.548], [8.055, 5.912, 19.583], [7.96, 1.938, 23.263], [4.462, 5.815, 21.79], [6.185, 3.283, 17.334], [2.714, 8.478, 22.884], [6.222, 7.231, 21.305], [2.716, 7.224, 21.301], [2.714, 9.949, 21.493], [4.456, 4.376, 23.321], [0.854, 1.863, 16.368], [4.434, 6.016, 19.716], [0.962, 7.183, 23.249], [4.386, 0.772, 19.659], [1.164, 4.859, 17.554], [7.795, 4.752, 17.852], [7.972, 7.187, 23.262], [6.211, 4.704, 21.508], [4.704, 8.442, 18.974], [7.96, 0.572, 21.785], [0.961, 5.81, 21.783], [3.696, 5.43, 14.168], [4.455, 1.933, 23.267], [0.926, 3.509, 19.233], [4.467, 7.184, 23.26], [7.961, 4.381, 23.318], [9.711, 4.698, 21.497], [6.108, 5.892, 17.729], [6.217, 8.481, 22.889], [9.708, 3.227, 22.889], [0.963, 9.624, 23.304], [10.023, 9.184, 18.377], [2.423, 1.491, 13.909], [9.402, 4.903, 14.499], [0.322, 5.031, 12.019], [4.451, 4.738, 17.981], [2.653, 2.417, 15.805], [4.412, 4.25, 15.675], [-0.214, 1.9, 13.766], [10.104, 3.256, 15.293], [9.19, 9.909, 13.762], [4.571, 10.236, 13.944], [1.382, 4.276, 15.576], [2.3, 6.802, 14.603], [7.141, 6.788, 15.118], [0.264, 6.34, 13.931], [2.098, 7.988, 16.235], [2.747, 4.51, 12.737], [6.175, 0.397, 17.791], [7.316, 5.341, 13.825]]}, "run_times": ["melt and quench of 2 cells with the learned potential PET-MAD, 64 runs (163 atoms): 2,089 to 5,390 s each on 4 vCPUs (AMD EPYC, Intel Xeon).", "r²SCAN relaxation, 128 runs (163 atoms): 116 to 1,160 s each on 16 vCPUs (AMD EPYC, Intel Xeon).", "HSE06 single point, 4 runs (163 atoms): 442 to 1,558 s each on 16 vCPUs (AMD EPYC, Intel Xeon)."]}